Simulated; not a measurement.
{"formula": "Se2S", "space_group": "P2_1", "property": "Seebeck coefficient against doping and temperature", "of": {"carriers": "holes"}, "method": {"name": "Boltzmann equation at a constant relaxation time, on r²SCAN's bands with spin–orbit coupling and without rVV10", "program": "The DFT code and BoltzTraP2 26.3.1", "known_error": "In our only tests with gaps over 1 eV in r²SCAN, on three oxides and TiCoSb, whose gaps reach 2.2 eV, it fell short of all 14 measured coefficients, typically by a third. Our checks add no k-points between the lines that a note describes, so a value can occasionally be off by several times what they show, above all where many bands cross near an edge, as in a supercell."}, "notes": ["Each mass is that of one parabolic band with as many holes and the same conductivity or Seebeck coefficient.", "The values without an axis are for grains of all orientations side by side. In so low a symmetry the axes are the conductivity's principal ones, which are found anew at each doping and temperature.", "While one sign of carrier conducts, the coefficient depends on how the relaxation time changes with energy, and not on its length. The second set of values has scattering in proportion to the density of states, which in doped crystals missed measurements by more, nearly always falling short, and sometimes had the wrong sign.", "Doping only moves the Fermi level in the static crystal's bands, which is crude at 10²¹ per cm³. Phonon drag and polarons are left out, and whether the crystal can be so doped or so heated isn't calculated.", "The remaining notes are on the crystal's structure and ground state.", "The gap in r²SCAN+rVV10 is typically 20 to 30% too narrow, by our tests."], "caution": "The crystal's structure or ground state is in some doubt; see the notes after the results.", "structure": {"cell": {"a": 4.089, "b": 8.247, "c": 4.764, "beta": 89.32}, "sites": [["Se", "2a", -0.0172, 0, 0.4269], ["Se", "2a", 0.3748, 0.6044, 0.2187], ["S", "2a", -0.0367, 0.197, 0.1092]], "relaxed_in": "r²SCAN+rVV10", "starting_structure": "a calculated one from the Alexandria database"}, "values": {"net_doping_per_cm3": [1e+18, 1e+19, 1e+20, 1e+21], "seebeck_coefficient_microvolt_per_K": {"300 K": [496, 301, 132, 62], "600 K": [614, 418, 234, 114], "900 K": [696, 499, 309, 154]}, "seebeck_coefficient_with_scattering_by_density_of_states_microvolt_per_K": {"300 K": [438, 244, 77, 16], "600 K": [530, 334, 149, 38], "900 K": [594, 397, 206, 63]}, "seebeck_coefficient_by_axis_microvolt_per_K": {"best conducting": {"300 K": [496, 301, 129, 70], "600 K": [617, 420, 238, 127], "900 K": [708, 511, 321, 170]}, "second": {"300 K": [501, 306, 138, 54], "600 K": [616, 419, 233, 96], "900 K": [684, 487, 294, 128]}, "third": {"300 K": [490, 296, 129, 55], "600 K": [608, 412, 228, 108], "900 K": [689, 492, 301, 149]}}, "conductivity_over_relaxation_time_1e18_per_ohm_m_s": {"300 K": [0.028, 0.28, 2.6, 22], "600 K": [0.025, 0.25, 2.4, 21], "900 K": [0.023, 0.23, 2.2, 20]}, "conductivity_over_relaxation_time_by_axis_1e18_per_ohm_m_s": {"best conducting": {"300 K": [0.038, 0.38, 3.6, 30], "600 K": [0.034, 0.34, 3.3, 31], "900 K": [0.032, 0.32, 3.2, 30]}, "second": {"300 K": [0.025, 0.25, 2.4, 20], "600 K": [0.023, 0.23, 2.2, 19], "900 K": [0.02, 0.2, 2.0, 17]}, "third": {"300 K": [0.021, 0.21, 1.9, 15], "600 K": [0.018, 0.18, 1.7, 14], "900 K": [0.016, 0.16, 1.6, 13]}}, "undoped_seebeck_coefficient_microvolt_per_K": {"900 K": null}, "undoped_seebeck_coefficient_with_scattering_by_density_of_states_microvolt_per_K": {"900 K": 365}, "undoped_seebeck_coefficient_by_axis_microvolt_per_K": {"best conducting": {"900 K": -293}, "second": {"900 K": null}, "third": {"900 K": 290}}, "undoped_conductivity_over_relaxation_time_1e18_per_ohm_m_s": {"900 K": 0.00078}, "undoped_conductivity_over_relaxation_time_by_axis_1e18_per_ohm_m_s": {"best conducting": {"900 K": 0.0014}, "second": {"900 K": 0.00057}, "third": {"900 K": 0.0004}}, "undoped_carriers_of_each_sign_per_cm3": {"900 K": 1.6e+16}, "fermi_level_below_the_valence_band_top_eV": {"300 K": [-0.08, -0.02, 0.07, 0.25], "600 K": [-0.23, -0.11, 0.03, 0.23], "900 K": [-0.41, -0.23, -0.04, 0.2]}, "conductivity_mass_in_electron_masses": {"300 K": [1.0, 1.0, 1.1, 1.3], "600 K": [1.1, 1.1, 1.2, 1.3], "900 K": [1.2, 1.2, 1.3, 1.4]}, "seebeck_mass_in_electron_masses": {"300 K": [1.0, 1.0, 1.1, 2.1], "600 K": [1.3, 1.3, 1.4, 2.1], "900 K": [1.6, 1.6, 1.7, 2.1]}, "highest_power_factor_over_relaxation_time_1e10_W_per_m_K2_s": {"300 K": 8.2, "600 K": 28, "900 K": 48}, "doping_at_that_power_factor_per_cm3": {"300 K": 1e+21, "600 K": 1e+21, "900 K": 1e+21}, "seebeck_coefficient_at_that_power_factor_microvolt_per_K": {"300 K": 62, "600 K": 114, "900 K": 154}, "with_a_coefficient_of_at_least_100_microvolt_per_K": {"highest_power_factor_over_relaxation_time_1e10_W_per_m_K2_s": {"300 K": 4.8}, "doping_at_that_power_factor_per_cm3": {"300 K": 2e+20}, "seebeck_coefficient_at_that_power_factor_microvolt_per_K": {"300 K": 100}}, "gap_of_these_bands_eV": 1.53}, "ground_state": {"method": "r²SCAN+rVV10", "program": "dft", "energy_above_hull_meV_per_atom": 41, "magnetic_order": "none"}, "notes_on_the_results": {"notes": ["The bands have a gap of 1.53 eV, against a gap of 1.65 eV without spin–orbit coupling.", "Within 0.3 eV of their top, the valence bands have maxima at a point near k = (0.49, 0, −0.38) (2 valleys, in one spin–orbit branch), at the zone-boundary point k = (0.5, 0, 0.5) (one valley, 0.24 eV lower) and at Γ (one valley, 0.27 eV lower). Here k is in the reciprocal axes of the conventional cell. Valleys with a barrier of under 15 meV between them count as one. Where the coupling parts the spins, a valley that is named for a point may lie beside it. Where two bands cross, the interpolation can make the crossing look like a valley.", "The sums count the calculated bands' states within 1.2 eV of the band edges, with BoltzTraP2's limit on the Fermi function's argument (fd._FD_XMAX) set to 60. For the second set, our script finds the mean squared velocity at each energy in bins of 0.005 meV, on up to eight randomly shifted k-meshes.", "BoltzTraP2 interpolated the bands from 1,325 k-points that symmetry leaves distinct, and misses further points near the edges by about 2 meV. The crystal's lattice planes lie up to 8.2 Å apart, so each k-point near a band edge was put on a line of 12 across the zone, at right angles to those planes. As a check, the sums were repeated with lines of half as many, and with a Fourier series that is smoother from one line to the next, each time with other random shifts. That changes the given tables of Seebeck coefficients and conductivities by 5% or less, with a coefficient's size taken as at least 86 μV/K and at most 500. Any that it changes by over 5%, or doesn't give, is null, as is an axis's coefficient wherever its conductivity is. So is any mass or power factor that rests on one, or itself changes by over 10%, or whose best doping isn't settled.", "The undoped values hang on the gap, and the coefficient above all on the assumption that electrons and holes have the same relaxation time. At 900 K they hold only for a perfect crystal, since a real one's defects can outnumber so few carriers. At 300 and 600 K so few carriers cross the gap that they aren't given.", "The highest power factor is sought among the dopings of 10¹⁷ to 10²¹ per cm³ that give the coefficient the carriers' own sign, and leave the Fermi level within 0.5 eV of the gap. At 300, 600 and 900 K it is still rising at one of those limits. At 300 K its coefficient is under 100 μV/K in size, so the carriers' own conduction of heat would leave a poor thermoelectric.", "The remaining notes are on the crystal's structure and ground state.", "Another structure of this formula, one built by analogy with a form of TeSe₂, in space group C2, lies 6 meV per atom below the crystal."]}, "run_times": {"this_property": ["r²SCAN single point, 2 runs (6 atoms): 9 s (60 k-points) and 19 s (240 k-points) on 4 vCPUs (AMD EPYC).", "r²SCAN single point with band energies, 3 runs (6 atoms, 60 k-points): from 11 s (bands at 15 k-points) to 23 s (bands at 126 k-points) on 4 vCPUs (AMD EPYC), summing to 46 s.", "r²SCAN+SOC single point with band energies, 3 runs (6 atoms, 60 k-points): from 19 s (bands at 84 k-points) to 39 s (bands at 295 k-points) on 16 vCPUs (AMD EPYC), summing to 86 s.", "r²SCAN+SOC single point with band energies, 3 runs (6 atoms, 60 k-points): from 2.2 min to 5.7 min (both of those: bands at 240 k-points) on 4 vCPUs (Intel Xeon), summing to 11 min.", "BoltzTraP2, band interpolation and Boltzmann transport, 3 runs (6 atoms, 16 bands): from 45 s (1,325 irreducible k-points) to 54 s (959 irreducible k-points) on 4 vCPUs (Intel Xeon), summing to 2.4 min.", "BoltzTraP2, band interpolation and search for valleys (6 atoms, 16 bands, 610 irreducible k-points): 8 s on 4 vCPUs (AMD EPYC).", "Together these used 81 vCPU-minutes."]}}